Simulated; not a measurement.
{"formula": "Cu2O(SO4)", "space_group": "C2/m", "property": "relaxed structure and ground state", "method": {"name": "vdW-DF2", "program": "VASP 6.6.1", "in_general": "The crystal is relaxed with density functional theory in VASP, a plane-wave PAW code, using vdW-DF2, a nonlocal van der Waals functional, with spin. DFT starts from a learned potential's guess (PET-MAD or PET-OMat) where that lies near the starting structure, and from the starting structure too where the guess goes far. A few collinear magnetic orders are tried wherever a moment survives, and the relaxation keeps the starting symmetry unless such an order lowers it. All this is at 0 K, for perfectly ordered crystals, without zero-point energy, spin–orbit coupling or a Hubbard U. VASP gives the energies, forces and stresses, and our own optimiser moves the atoms and the cell, with the stress corrected for the finite cutoff."}, "values": {"volume_Å3_per_atom": 13.01, "density_g_per_cm3": 3.81, "formation_energy_eV_per_atom": -1.0, "band_gap_eV": 0.33, "least_direct_gap_eV": 0.41, "magnetic_order": "antiferromagnetic", "net_spin_moment_μB_per_formula_unit": 0.0, "largest_atomic_spin_moment_μB": 0.52}, "structure": {"cell": {"a": 9.586, "b": 6.563, "c": 7.867, "beta": 122.73}, "sites": [["Cu", "4e", 0.25, 0.25, 0], ["Cu", "4i", 0.0792, 0, 0.2237], ["S", "4i", 0.4035, 0, 0.6815], ["O", "4i", 0.1482, 0, 0.0142], ["O", "4i", 0.3084, 0, 0.455], ["O", "4i", 0.2966, 0, 0.7636], ["O", "8j", 0.0152, 0.3104, 0.7509]], "relaxed_in": "vdW-DF2", "starting_structure": "a measured one from the Crystallography Open Database", "before_relaxation": {"space_group": "C2/m", "cell": {"a": 9.37, "b": 6.319, "c": 7.639, "beta": 122.34}, "sites": [["Cu", "4e", 0.25, 0.25, 0], ["Cu", "4i", 0.0721, 0, 0.2182], ["S", "4i", 0.3976, 0, 0.6843], ["O", "4i", 0.1514, 0, 0.0217], ["O", "4i", 0.2947, 0, 0.4593], ["O", "4i", 0.2962, 0, 0.7768], ["O", "8j", 0.0084, 0.3094, 0.7502]]}}, "measured": ["Measured at an unlisted temperature: a = 9.370 Å, b = 6.319 Å, c = 7.639 Å and β = 122.34° (Effenberger, Monatshefte für Chemie - Chemical Monthly, 1985; COD 9009694). The relaxed volume is 8.9% larger. In the measured cell, the relaxed fractional coordinates put every atom within 0.15 Å of its measured place."], "notes_on_the_results": {"notes": ["Relaxed Cu₂O(SO₄): space group C2/m, 16 atoms in the primitive cell, 13.01 Å³ per atom, 3.81 g/cm³", "Neighbours: Cu1 has 6 O (2 at 1.94, 2 at 2.07 and 2 at 2.69 Å). Cu2 has 5 O at 1.95 to 2.28 Å [distorted CuO₅ trigonal bipyramid]. S has 4 O (1 at 1.48, 1 at 1.50 and 2 at 1.54 Å). O1 has 4 Cu (2 at 1.94, 1 at 1.96 and 1 at 2.08 Å). O2 has 1 S at 1.50 Å and 1 Cu at 1.95 Å (S–O–Cu 140°). O3 has 1 S at 1.48 Å and 2 Cu at 2.69 Å. O4 has 1 S at 1.54 Å and 2 Cu at 2.07 and 2.28 Å. The shortest Cu–Cu distance is 2.99 Å.", "Formation energy: −1.000 eV per atom, from fcc Cu (space group Fm-3m), orthorhombic S₈ (space group Fddd) and O₂ molecules.", "Magnetism: antiferromagnetic, with no net moment. Spins are parallel out to 2.99 Å, and opposed in half of the Cu1–Cu2 pairs at 3.12 Å and in all of the Cu1–Cu1 pairs at 3.28 Å. The moments within atomic spheres, whose radii are about 0.4 of each atom's shortest bond and so grow with it, are Cu1 ±0.47; Cu2 ±0.52; O1 ±0.23; O4 ±0.05 and 0.00 μB.", "This is the lowest state found from 15 collinear starts. On the structure relaxed from parallel spins, rougher runs with fewer k-points give the states these energies in meV per Cu, by the share of pairs that are opposed: this order (none of Cu2–Cu2 at 2.98 Å, half of Cu1–Cu2 at 3.12 Å, none of Cu1–Cu1 at 4.81 Å and none of Cu2–Cu2 at 5.00 Å), −4.4; none of Cu2–Cu2 at 2.98 Å, half of Cu1–Cu2 at 3.12 Å, none of Cu1–Cu1 at 4.81 Å and all of Cu2–Cu2 at 5.00 Å, −2.3; none of Cu2–Cu2 at 2.98 Å, all of Cu1–Cu2 at 3.12 Å, none of Cu1–Cu1 at 4.81 Å and none of Cu2–Cu2 at 5.00 Å, 0; all of Cu2–Cu2 at 2.98 Å, half of Cu1–Cu2 at 3.12 Å, all of Cu1–Cu1 at 4.81 Å and all of Cu2–Cu2 at 5.00 Å, +0.9. With each relaxed and with the full k-points, this state lies 7.9 meV per Cu below the state that parallel spins led to. Some spins of a parallel start turned over by themselves, so there is no relaxed parallel state to compare with. The list leaves out further states, from +0.9 up. In the list, the state at 0 is a metal.", "This order shifts atoms by up to 0.03 Å, which is averaged out in the structure above. Before that averaging, Cu2 has 5 O at 1.95 to 2.30 Å.", "Band gap (vdW-DF2): 0.33 eV, indirect. The least direct gap is 0.41 eV. That is in the zone of the magnetic cell, which is twice as large as the crystal's primitive cell and folds its bands."]}, "run_times": {"this_calculation": ["VASP, vdW-DF2 single point, 20 runs: from 44 s (16 atoms, 64 k-points, light settings) to 11 min (32 atoms, 108 k-points, spin-polarised) on 32 vCPUs, summing to 77 min.", "The learned potential PET-OMat, finite-difference Hessian to precondition DFT's relaxation, 3 runs: from 8 s (16 atoms) to 15 s (32 atoms) on 4 vCPUs, summing to 36 s.", "VASP, vdW-DF2 relaxation, 3 runs (spin-polarised): from 15 min (16 atoms, 100 k-points, 5 steps) to 42 min (16 atoms, 100 k-points, 8 steps) on 32 vCPUs (AMD EPYC), summing to 76 min.", "VASP, vdW-DF2 single point with band energies (32 atoms, 108 k-points, bands at 143 k-points, spin-polarised): 35 min on 32 vCPUs (AMD EPYC).", "Together these used 100 vCPU-hours."]}}